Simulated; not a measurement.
{"formula": "Ti2Rh", "space_group": "Cmcm", "property": "electric field gradients and quadrupole couplings", "method": {"name": "r²SCAN", "program": "dft", "known_error": "In our tests on 74 crystals, none a known magnet or with a U, 83 quadrupole couplings lay typically 10% from the measured ones, but small ones can be far off, and in four salts with nearly degenerate d orbitals Fe's Mössbauer splittings were mostly 1.6 to 3 times too large."}, "notes": ["The gradients are for atoms at rest. Vzz is the tensor's principal value of largest size. A coupling is the size of eQVzz/h, for the isotope's tabulated quadrupole moment Q (Stone, IAEA, INDC(NDS)-0833, 2021). A site's number counts its element's sites in the structure's order.", "The gradients are those of the magnetic state, whose order, uneven filling of the orbitals or slight distortion can give a site a gradient or an asymmetry that the structure's symmetry forbids. Where it makes a site's atoms differ, the largest is given. An NQR line leaves out the hyperfine field of that order, which would split it."], "caution": "Some of these results are doubtful; see the notes after them.", "structure": {"cell": {"a": 3.139, "b": 13.386, "c": 4.354}, "sites": [["Ti", "4c", 0, 0.0823, 0.25], ["Ti", "4c", 0, 0.7572, 0.25], ["Rh", "4c", 0, 0.4199, 0.25]], "relaxed_in": "r²SCAN", "starting_structure": "a calculated one from the Open Quantum Materials Database"}, "values": {"sites": {"Ti1": {"Vzz_1e21_V_per_m2": -0.65, "asymmetry": 0.59, "Vzz_axis": "along b", "isotope": "49Ti", "quadrupole_coupling_size_MHz": 3.88, "highest_NQR_line_MHz": 0.801}, "Ti2": {"Vzz_1e21_V_per_m2": 2.5, "asymmetry": 0.71, "Vzz_axis": "along c", "isotope": "49Ti", "quadrupole_coupling_size_MHz": 14.9, "highest_NQR_line_MHz": 3.03}, "Rh": {"Vzz_1e21_V_per_m2": 4.43, "asymmetry": 0.12}}}, "ground_state": {"method": "r²SCAN", "program": "dft", "energy_above_hull_meV_per_atom": 46, "magnetic_order": "ferromagnetic", "kind_of_order_is_decided_in_this_method": false}, "notes_on_the_results": {"notes": ["At Rh, a coarser mesh of k-points may change the gradient by up to a quarter, or by 0.04 × 10²¹ V/m² where it is small.", "The remaining notes are on the crystal's structure and ground state.", "The crystal lies 46 meV per atom above another structure of this formula, one from the Materials Project in space group I4/mmm.", "The magnetic order is undecided, since the lowest states are too close to rank with confidence. DFT often gives a metal weak moments that the real one lacks, so this one's may not be real."]}, "run_times": {"this_property": ["r²SCAN single point with electric field gradients, 2 runs (6 atoms, spin-polarised): 38 s (2,000 k-points) and 2.0 min (4,500 k-points) on 16 vCPUs (Intel Xeon)."]}}